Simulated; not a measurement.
{"formula": "Na3Mn2PuSe6", "space_group": "C2/m", "property": "relaxed structure and formation energy", "method": {"name": "r²SCAN", "program": "dft", "known_error": "On compounds of Pa to Cm in our tests, with or without rVV10, it missed over 50 measured formation enthalpies by 0.07 to 0.08 eV per atom and 147 volumes by 2.2% on average."}, "notes": ["A learned potential took the relaxation's first steps, and DFT finished it. No distortion of lower symmetry was looked for, except any that an order of spins or orbitals brings, so the crystal may be unstable against one.", "The values with spin–orbit coupling rest on a further run, with no atom moved and the spins started along c. All the others leave it out. With Pa to Cm we haven't tested the coupling's effect on the formation energy against measurement, and it can differ much between functionals and between programs.", "The hull is built from a list of measured and predicted phases of these elements, in the same method. Most of those were relaxed by a learned potential and then loosely by DFT, which in a few left the potential's cell as it was.", "In our tests the cohesive energies of 22 transition metals missed by 0.4 eV per atom on average, and a compound carries its elements' errors in proportion.", "In our tests the cohesive energies of Th to Cm missed by up to 1 eV per atom.", "The density takes Pu's mass number as 244.", "The states at the Fermi level are averaged over about 0.1 eV.", "A label such as Na1 counts that element's sites, in the structure's order.", "Our list of phases has no other structure of this formula, so none was compared.", "A partly filled 5f shell has several states in r²SCAN, and a calculation can end in one that is up to 0.1 eV per atom above the lowest, with another gap and another ranking of the magnetic orders.", "The moments on plutonium are the spins alone, without the orbital moment, which opposes the spin and is usually as large or larger. The real moments on plutonium, and their order, may be quite different, or they may vanish. With five 5f electrons plutonium's real moment is about 1 μB at most, and with six it is zero, so a larger spin here doesn't mean a larger real moment.", "Plutonium has no stable isotope, so this crystal is radioactive.", "Without a U, r²SCAN can turn an insulating sulfide or selenide with moments into a metal, as r²SCAN did GaV₄S₈ in our tests, though most such metals had no gap in HSE06 either.", "r²SCAN can give a metal moments that are too large, or that the real one lacks, and can choose the wrong order."], "caution": "Some of these results are doubtful; see the notes after them.", "structure": {"cell": {"a": 6.734, "b": 11.974, "c": 7.287, "beta": 107.98}, "sites": [["Na", "2a", 0, 0, 0], ["Na", "4g", 0, 0.3364, 0], ["Mn", "4h", 0, 0.1654, 0.5], ["Pu", "2d", 0, 0.5, 0.5], ["Se", "4i", 0.2271, 0, 0.7224], ["Se", "8j", 0.2526, 0.3251, 0.716]], "relaxed_in": "r²SCAN", "before_relaxation": {"source": "a calculated one from the Alexandria database", "space_group": "C2/m", "cell": {"a": 6.83, "b": 11.795, "c": 7.34, "beta": 108.16}, "sites": [["Na", "2a", 0, 0, 0], ["Na", "4g", 0, 0.3389, 0], ["Mn", "4h", 0, 0.1677, 0.5], ["Pu", "2d", 0, 0.5, 0.5], ["Se", "4i", 0.2163, 0, 0.713], ["Se", "8j", 0.2486, 0.3226, 0.7147]]}}, "values": {"formation_energy_eV_per_atom": -1.264, "energy_above_hull_meV_per_atom": 13, "cohesive_energy_eV_per_atom": 3.61, "band_gap_eV": 0.0, "states_at_fermi_level_per_eV_per_atom": 0.28, "unenhanced_sommerfeld_coefficient_mJ_per_K2_per_mol_of_atoms": 0.66, "density_g_per_cm3": 5.33, "volume_Å3_per_atom": 23.29, "magnetic_order": "ferromagnetic", "kind_of_order_is_decided_in_this_method": true, "net_moment_μB_per_formula_unit": 13.0, "formation_energy_with_spin_orbit_eV_per_atom": -1.266, "band_gap_with_spin_orbit_eV": 0.0, "states_at_fermi_level_with_spin_orbit_per_eV_per_atom": 0.27, "dimensions_of_bonding": 3, "is_polar": false, "nearest_neighbours_Å": {"Mn–Se": 2.62, "Pu–Se": 2.8, "Na–Se": 2.89}, "neighbours": {"Na1": "6 Se (2 at 2.89 and 4 at 3.05 Å) [NaSe₆ octahedron, angles 80 to 100°]", "Na2": "6 Se (2 at 2.94, 2 at 3.00 and 2 at 3.06 Å) [NaSe₆ octahedron, angles 79 to 99°]", "Mn": "6 Se (2 at 2.62, 2 at 2.71 and 2 at 2.72 Å) [MnSe₆ octahedron, angles 85 to 93°]", "Pu": "6 Se (2 at 2.80 and 4 at 2.85 Å) [PuSe₆ octahedron, angles 85 to 95°]", "Se1": "2 Mn at 2.71 Å, 1 Pu at 2.80 Å and 3 Na (1 at 2.89 and 2 at 3.00 Å)", "Se2": "2 Mn at 2.62 and 2.72 Å, 1 Pu at 2.85 Å and 3 Na (1 at 2.94, 1 at 3.05 and 1 at 3.06 Å)"}, "shortest_distances_of_other_pairs_Å": {"Na–Na": 3.9, "Mn–Pu": 3.91, "Mn–Mn": 3.93}, "lowest_mixture_of_other_formulas": [{"formula": "NaMn2Se3", "space_group": "P-3m1", "share_of_atoms": 0.5, "formation_energy_eV_per_atom": -0.992, "structure_is_by_analogy": true}, {"formula": "Na2PuSe3", "space_group": "C2/m", "share_of_atoms": 0.5, "formation_energy_eV_per_atom": -1.563, "structure_is_from": "Alexandria"}], "energy_above_that_mixture_meV_per_atom": 13}, "notes_on_the_results": {"notes": ["Through its 6 Se, each Na shares edges with 6 Na, 4 Mn and 2 Pu, and corners with 4 Mn and 2 Pu. Through its 6 Se, Mn shares edges with 6 Na, 3 Mn and 3 Pu, and corners with 6 Na. Through its 6 Se, Pu shares edges with 6 Na and 6 Mn, and corners with 6 Na.", "The formation energy is relative to bcc Na, antiferromagnetic δ-Mn (lower in r²SCAN than its usual form), distorted δ-Pu (not its usual form, antiferromagnetic in r²SCAN, unlike the real metal) and trigonal Se.", "It has no gap, as the valence and conduction bands overlap, by at least 0.28 eV. r²SCAN puts the filled 5f levels of plutonium too high and the empty ones too low, which can close a gap, and then makes its magnetic order unreliable.", "With spin–orbit coupling it has no gap, as the valence and conduction bands, of both spins together, overlap by at least 0.23 eV. Without it there is none, as they overlap by at least 0.28 eV. The two overlaps come from different k-points, so a change in them needn't all be the coupling's."]}, "run_times": {"relaxation_and_ground_state": ["The learned potential PET-OMat, first guess at the structure, which DFT may not use (12 atoms): 5 s on 4 vCPUs (AMD EPYC).", "r²SCAN single point (12 atoms, 36 k-points, spin-polarised): 2.3 min on 4 vCPUs (Intel Xeon).", "r²SCAN single point, 23 runs (spin-polarised): from 16 s (12 atoms, 120 k-points, light settings) to 5.0 min (48 atoms, 48 k-points, light settings) on 16 vCPUs, summing to 38 min.", "r²SCAN relaxation (12 atoms, 180 k-points, spin-polarised, 9 steps): 2.8 min on 16 vCPUs (AMD EPYC).", "r²SCAN single point with band energies, 4 runs (12 atoms, 360 k-points, spin-polarised): from 66 s (bands at 20 k-points) to 2.6 min (bands at 222 k-points) on 16 vCPUs, summing to 7.0 min.", "r²SCAN single point with density of states (12 atoms, 80 k-points, 640-point k-mesh for the density of states, spin-polarised): 66 s on 16 vCPUs (Intel Xeon).", "r²SCAN+SOC single point with density of states (12 atoms, 80 k-points, 640-point k-mesh for the density of states): 11 min on 16 vCPUs (Intel Xeon).", "r²SCAN+SOC single point with band energies (12 atoms, 80 k-points, bands at 17 k-points): 5.0 min on 16 vCPUs (Intel Xeon).", "Together these used 18 vCPU-hours."]}}